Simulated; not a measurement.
{"formula": "HoRuSi", "space_group": "Pnma", "property": "plasma frequency and Fermi velocity", "method": {"name": "r²SCAN", "program": "Our DFT code and BoltzTraP2 26.3.1", "known_error": "In our tests on 28 metals, its plasma frequencies missed the measured ones by 13% in the median and were mostly too high, most of all in the magnets Fe and FeSn, at 1.7 and 2.6 times the measured."}, "notes": ["BoltzTraP2 interpolated the bands from 440 irreducible k-points. The sums over the Fermi surface are at 300 K, without spin–orbit coupling. The plasma frequency is Drude's, unscreened. All electrons are taken to have one mean free path λ, which isn't calculated. Correlations that make electrons heavier are left out.", "The remaining notes are on the crystal's structure and ground state.", "Ho is calculated as trivalent, with its 4f electrons held in the core, so their moment and levels are left out. Its PAW file is pslibrary's, regenerated with an added f projector that was set by agreement with VASP."], "structure": {"cell": {"a": 6.948, "b": 4.313, "c": 7.024}, "sites": [["Ho", "4c", 0.0151, 0.25, 0.1873], ["Ru", "4c", 0.3472, 0.25, 0.9334], ["Si", "4c", 0.1952, 0.25, 0.6063]], "relaxed_in": "r²SCAN", "starting_structure": "a calculated one from the Materials Project"}, "values": {"plasma_frequency_eV": 2.98, "rms_fermi_velocity_1e5_m_per_s": 2.8, "resistivity_times_mean_free_path_1e-16_ohm_m2": 16.9, "lowest_plasma_frequency_eV": 2.09, "highest_plasma_frequency_eV": 3.71, "resistivity_times_mean_free_path_along_best_axis_1e-16_ohm_m2": 12.1, "resistivity_times_mean_free_path_along_worst_axis_1e-16_ohm_m2": 29.3}, "ground_state": {"method": "r²SCAN", "program": "our DFT code", "energy_above_hull_meV_per_atom": 0, "magnetic_order_without_4f_moments": "none"}, "notes_on_the_results": {"notes": ["The plasma frequency is 3.71 eV along b, 2.93 along c and 2.09 along a, with a root mean square of 2.98.", "The resistivity times λ is 12.1 × 10⁻¹⁶ Ω m² along b, 16.5 along c and 29.3 along a, with a harmonic mean of 16.9."]}, "run_times": {"this_property": ["Our DFT code, r²SCAN single point with band energies, 5 runs (12 atoms, 224 k-points): from 9 s (bands at 176 k-points) to 19 s (bands at 440 k-points) on 16 vCPUs (AMD EPYC), summing to 69 s.", "BoltzTraP2, band interpolation and Boltzmann transport, 3 runs (12 atoms, 6 bands): from 2 s (72 irreducible k-points) to 3 s (440 irreducible k-points) on 4 vCPUs (AMD EPYC), summing to 8 s.", "Together these used 19 vCPU-minutes."]}}